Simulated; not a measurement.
{"formula": "TaNb14Zn", "space_group": "P4/mmm", "property": "Bader charges", "method": {"name": "r²SCAN, with Bader's analysis of the density", "program": "our DFT code", "known_error": "In our tests on over 100 crystals, our DFT code's and VASP's mean charges of an element differed by 0.01 e in the median, and by about 0.3 e at most, in perchlorates, where our DFT code's match a calculation with all the electrons."}, "notes": ["Sites are numbered by element in the order of the structure's list, and are given only where an element's atoms differ by 0.05 e or more.", "A Bader charge is not an oxidation state: in a salt it's usually smaller, and in an alloy it also counts how the atoms share the space.", "Our own script averages the atoms' charges, and gives any maximum of the density on a bond between two like atoms of a non-metal or metalloid to those atoms.", "Electrons between the atoms, as in an electride, count as an atom's unless the density has a maximum there.", "The values leave out spin–orbit coupling."], "structure": {"cell": {"a": 6.585, "c": 6.583}, "sites": [["Ta", "1a", 0, 0, 0], ["Nb", "1b", 0, 0, 0.5], ["Nb", "1d", 0.5, 0.5, 0.5], ["Nb", "2e", 0, 0.5, 0.5], ["Nb", "2f", 0, 0.5, 0], ["Nb", "8r", 0.2475, 0.2475, 0.2533], ["Zn", "1c", 0.5, 0.5, 0]], "relaxed_in": "r²SCAN", "starting_structure": "a calculated one from the Alexandria database"}, "values": {"mean_charges_e": {"Ta": -0.13, "Nb": 0.06, "Zn": -0.73}, "charges_of_unlike_sites_e": {"Nb1": -0.05, "Nb2": -0.04, "Nb3": 0.06, "Nb4": 0.02, "Nb5": 0.1}, "mean_basin_volumes_Å3": {"Ta": 18.8, "Nb": 17.8, "Zn": 17.5}}, "ground_state": {"method": "r²SCAN", "program": "our DFT code", "energy_above_hull_meV_per_atom": 26, "magnetic_order": "none"}, "run_times": {"this_property": ["Our DFT code, r²SCAN single point with Bader charges (16 atoms, 686 k-points): 33 s on 16 vCPUs (Intel Xeon)."]}}